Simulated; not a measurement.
{"formula": "Sr2ZnO2Br2", "space_group": "I4/mmm", "property": "orbital make-up of the electronic states", "method": {"name": "r²SCAN+rVV10, with Löwdin's projections of the states", "program": "our DFT code", "known_error": "In our tests on 61 crystals, our DFT code and VASP agreed within 0.05 eV on a centre and 1 point on a share nine times in ten, but another choice of orbitals often changes a share by 10 to 60% of itself, and typically moves a centre by 0.1 eV, or by 0.3 for an early metal's d and 0.7 for a metal's p."}, "notes": ["Our DFT code projects the states on free atoms' orbitals, made orthogonal by Löwdin's method, and our own script averages over energy, so counts and shares are approximate.", "A shell's centre is the mean energy of the middle 80% of its filled states, over all its element's atoms, and its marks are the means around their 10% and 90% points. Its count includes its share of the bonds, so a formally empty shell has one too.", "What a shell has below the lowest energy that is counted, as in the 2s bands of N, O and F, is left out, so its count can be short.", "In our tests against measurement (in arXiv:1505.05245 and arXiv:2007.11150), r²SCAN put the d states of Zn and Cd 1.6 to 3.2 eV too high.", "Energies are from the valence-band top, and states are counted down to −12 eV, or −17 for Zn 3d. A shell may have gaps between its marks, so its centre is a mean and needn't be a level. Weight in a distant band can pull a mark far out, and the centre too.", "The shares of the highest filled and the lowest empty state are means over any states that are degenerate with them. Those within 0.3 eV can differ, since a flatter band nearby can outweigh that state.", "The empty d shell of Sr is projected on for the shares, and not for the counts.", "The d shell of Sr is wide enough to take in part of the neighbours' states, so its weight in the filled states can be too high.", "These states are calculated without spin–orbit coupling, which would split Br 4p.", "The remaining notes are on the crystal's structure and ground state.", "The gap of an oxide of Zn, Cd, In or tetravalent Sn in r²SCAN+rVV10 is often half the real one."], "caution": "Some of these results are doubtful; see the notes after them.", "structure": {"cell": {"a": 4.079, "c": 16.435}, "sites": [["Sr", "4e", 0, 0, 0.4015], ["Zn", "2a", 0, 0, 0], ["O", "4c", 0, 0.5, 0], ["Br", "4e", 0, 0, 0.1785]], "relaxed_in": "r²SCAN+rVV10", "starting_structure": "a calculated one, made by putting other elements into a structure from the Materials Project or the Crystallography Open Database and relaxing it with the learned potential PET-OMat"}, "values": {"filled_shells": {"Zn 3d": {"electrons_per_atom": 9.9, "centre_eV": -6.19, "lower_mark_eV": -6.7, "upper_mark_eV": -4.4}, "O 2p": {"electrons_per_atom": 5.4, "centre_eV": -2.95, "lower_mark_eV": -5.9, "upper_mark_eV": -1.7}, "Br 4p": {"electrons_per_atom": 5.7, "centre_eV": -3.75, "lower_mark_eV": -4.9, "upper_mark_eV": -2.6}}, "shares_within_0.3_eV_of_the_valence_band_top_percent": {"O 2p": 78, "Zn 3d": 20, "the rest": 2}, "shares_within_0.3_eV_of_the_conduction_band_bottom_percent": {"Sr 4d": 13, "Br 4p": 9, "O 2p": 2, "the rest": 76}, "shares_of_the_highest_filled_state_percent": {"O 2p": 79, "Zn 3d": 20, "the rest": 1}, "shares_of_the_lowest_empty_state_percent": {"Br 4p": 7, "Sr 4d": 1, "the rest": 92}}, "ground_state": {"method": "r²SCAN+rVV10", "program": "our DFT code", "energy_above_hull_meV_per_atom": 5, "magnetic_order": "none"}, "notes_on_the_results": {"notes": ["The rest of the states lies in shells that aren't named, such as most elements' outer s, or in no orbital, as between the atoms. At the conduction-band bottom it is so large that the named shells are a poor description. Most metals' empty p shells aren't projected on, so their neighbours' counts and shares take in part of that weight.", "The remaining notes are on the crystal's structure and ground state.", "The crystal's strongest bonds, judged by their lengths, formed layers before its relaxation, and now form a three-dimensional network."]}, "run_times": {"this_property": ["Our DFT code, r²SCAN+rVV10 single point with density of states, 2 runs (7 atoms, 7×7×7 k-mesh, 14×14×14 k-mesh for the density of states): 16 to 18 s each on 16 vCPUs (Intel Xeon).", "Of these, the runs added for the analysis of the shells (methods run: r²SCAN+rVV10) used 4.8 vCPU-minutes.", "Of these, the runs added for the analysis of the band edges (methods run: r²SCAN+rVV10) used 4.3 vCPU-minutes.", "A calculation may also rest on runs that weren't added for it."]}}